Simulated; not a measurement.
{"step": "SiF3CH3* → SiF2CH3* + F*", "face": "tetragonal WSi₂(112)", "about": "Part of a network of reactions for the thermal atomic layer deposition of WSi2 on itself. The slab was cut from the crystal at rev-vdW-DF2's lattice (a = 3.226, c = 7.858 Å), and is 8.4 Å thick, with its lowest 57% of atoms held and Si outermost. In rev-vdW-DF2 it had the lowest surface energy of 19 endings of 9 low-index faces that aren't polar, each in its smallest cell, at chemical potentials midway between those of the film's equilibria with its two neighbouring solids. In rev-vdW-DF2's tests of this slab with Cl, CO and an adatom, a finer k-mesh than the energies' moved an energy of adsorption by up to 0.005 eV (0.3%), a wider cell (where the site was the same) by 0.04 eV (2.4%), and more held layers by 0.09 eV (5.5%), where the percentages are of those energies' mean size. Its outer atoms shift off their symmetric places, in patterns that lie within 0.02 eV a cell of one another. The film is taken to be this form of the crystal, though it may grow in another, or be amorphous.", "method": "Plane-wave PAW DFT in our DFT code. rev-vdW-DF2 made the structures and vibrations, from starts that learned potentials proposed, and r²SCAN+rVV10, optB88-vdW and RPBE are single points on those structures. optB88-vdW is close kin to rev-vdW-DF2, so their agreement shows little, and RPBE has no dispersion, so it binds large fragments too weakly. A star marks what is adsorbed. Each fragment is alone in its cell on a clean face, where a film that grows is crowded and rough. Energies are electronic, with no zero-point energy unless they say so. The slab is W24Si60, with its lowest 48 atoms held, in a cell of 1.24 nm² by 27.5 Å, with a dipole correction. Its k-mesh is 2×2 shifted for structures and 3×3 for energies, which are extrapolated from a Gaussian smearing of 0.2 eV. Each energy had a search for lower electronic states. rev-vdW-DF2's also tested for a magnet, and the other methods have spin only where it found one. Wavenumbers are with the slab held still, so by the reduced mass the stretch of a bond to one of its atoms is too low, by up to about half where that atom is much the lighter. Reactants and products are each at their lowest found, and apart, from runs that aren't among those timed here. For a metal complex that any cycle doses, a whole silane, H2, O2, O3 and N2O, that is only among the forms in which it lands from the gas. Free molecules and solids were relaxed in rev-vdW-DF2 too, in cells and meshes of their own, and each method has one cutoff for them and the slab. Atoms count as bonded within 1.22 times the sum of their covalent radii plus 0.1 Å, and hollows of different stacking aren't told apart.", "search": "The learned potential PET-MAD began 18 scans and 40 guesses with the bonds half made, and refined the lowest, which it also tried at 24 other places. Another learned potential climbed from 32 copies of the lowest tops. DFT tried 4 of the lowest paths, and a lower one may exist. Moves between sites and conformers are taken to be faster than the step. One calculator jumped between all these structures, which is the likely cause of any warning on its trajectory's energy.", "known_errors": ["Against 15 barriers of small molecules on Ru, Rh, Ir and NiAl, derived from measurements (three are those of functionals that match molecular beams, one of them RPBE), the mean absolute error was 0.41 eV (46% of the mean size) in rev-vdW-DF2, 0.50 (55%) in r²SCAN+rVV10, 0.35 (39%) in optB88-vdW and 0.16 (18%) in RPBE. On average rev-vdW-DF2 put the 7 from the gas 0.56 eV (77%) too low, the 5 splittings on the surface 0.29 eV (31%) too low and the 3 recombinations 0.28 eV (22%) too high. In rev-vdW-DF2, 29 differences between them of over 0.2 eV (0.87 on average) were 58% off, and 86% had the right sign. So rev-vdW-DF2 missed our pass mark (0.2 eV and 25%, with differences under 50% off and 85% right in sign). RPBE met it. Trends between faces are barely tested. No measured case had a halogen, a precursor or a large ligand, or was on Mo or a silicide.", "A random 162 steps were searched again on PET-MAD alone, about three times as hard and from another seed. In rev-vdW-DF2 its top was over 0.1 eV lower (about 14% of a typical barrier) in 24, and that much higher in 11. Only 10 of the lower ones were converged saddles that lead to the products, and those were at most 0.5 eV lower.", "As a test of the program alone, VASP made r²SCAN+rVV10 single points on the same structures for 1099 steps of smaller fragments without spin. Its barriers differed from our DFT code's by a mean 0.004 eV (0.6% of their mean size), and by at most 0.03."], "outcome": "The top is a saddle that was converged on DFT's forces, with a negative curvature along its mode. DFT relaxations from its two sides gave the structures before and after it. Those could stop at 0.05 eV/Å, so either may be a shelf and no true minimum.", "top_above_the_reactants_eV": {"rev-vdW-DF2": 0.97, "r²SCAN+rVV10": 0.92, "optB88-vdW": 1.03, "RPBE": 1.29, "range": "0.37 eV, 35% of their mean size (0.11 eV without RPBE)"}, "top_above_the_free_molecule_eV": {"rev-vdW-DF2": 0.67, "r²SCAN+rVV10": 0.58, "optB88-vdW": 0.65, "RPBE": 1.41, "range": "0.83 eV, 100% of their mean size (0.09 eV without RPBE)", "signs": "agree"}, "reaction_energy_eV": {"rev-vdW-DF2": -0.83, "r²SCAN+rVV10": -0.93, "optB88-vdW": -0.83, "RPBE": -0.83, "range": "0.10 eV, 12% of their mean size (0.10 eV without RPBE)", "signs": "agree"}, "rates": {"about": "By transition-state theory, at kT/h over the highest in free energy of the top and the two sides, with no tunnelling, diffusion or count of equivalent paths. Where two fragments meet, a constant is per site, and is to be multiplied by both coverages. The adsorbate's atoms vibrate harmonically on a rigid slab, with imaginary modes and those under 50 cm⁻¹ raised to that, which understates the entropy of what is loosely bound.", "°C": [200, 300, 400], "forward": {"rev-vdW-DF2_zero_point_change_to_the_top_eV": -0.04, "rev-vdW-DF2_prefactor_over_the_top_at_300_°C_per_s": "7.3e+11", "log10_rate_constant_per_s": {"rev-vdW-DF2": [1.9, 3.7, 4.9], "r²SCAN+rVV10": [2.5, 4.1, 5.3], "optB88-vdW": [1.3, 3.2, 4.5], "RPBE": [-1.5, 0.9, 2.5], "range": [4.0, 3.2, 2.8], "range_without_RPBE": [1.2, 0.9, 0.8]}}, "backward": {"rev-vdW-DF2_zero_point_change_to_the_top_eV": -0.01, "rev-vdW-DF2_prefactor_over_the_top_at_300_°C_per_s": "3.4e+12", "log10_rate_constant_per_s": {"rev-vdW-DF2": [-6.6, -3.2, -0.9], "r²SCAN+rVV10": [-7.0, -3.6, -1.2], "optB88-vdW": [-7.1, -3.7, -1.3], "RPBE": [-9.9, -6.0, -3.2], "range": [3.3, 2.8, 2.3], "range_without_RPBE": [0.5, 0.5, 0.4]}}, "from_the_gas": {"about": "Of an ideal gas that is trapped at every collision, and then either leaves or takes this step, on 15 sites a nm².", "collisions_per_site_and_s_at_10_Pa": [8100.0, 7300.0, 6800.0], "log10_chance_per_collision": {"rev-vdW-DF2": [-11.0, -9.5, -8.5], "r²SCAN+rVV10": [-10.0, -8.7, -7.8], "optB88-vdW": [-10.7, -9.3, -8.4], "RPBE": [-18.8, -16.1, -14.1], "range": [8.8, 7.4, 6.3], "range_without_RPBE": [1.0, 0.8, 0.7]}}}, "in_rev-vdW-DF2": {"apart": {"SiF3CH3*": "no bond to the slab", "SiF2CH3*": "Si to 1 Si", "F*": "F to 1 Si"}, "along_the_path": {"before": {"eV_against_the_top_on_the_structures_mesh": -1.02, "parting_Si5–F6_Å": 1.6, "bonded": "no bond to the slab"}, "top": {"eV_against_the_top_on_the_structures_mesh": 0.0, "parting_Si5–F6_Å": 1.82, "bonded": "F to 1 Si"}, "after": {"eV_against_the_top_on_the_structures_mesh": -1.55, "parting_Si5–F6_Å": 2.62, "bonded": "Si to 2 Si and 1 W; F to 1 Si (×2)"}}, "at_the_top": {"bonds_to_the_slab_Å": {"F6–Si(s)": [1.87]}, "own_bonds_Å": {"C1–H2": 1.1, "C1–H3": 1.1, "C1–H4": 1.1, "C1–Si5": 1.84, "Si5–F6": 1.82, "Si5–F7": 1.61, "Si5–F8": 1.62}, "bader_charge_e": -0.41, "bader_charges_e": {"C1": -0.76, "H2": 0.04, "H3": 0.04, "H4": 0.04, "Si5": 2.87, "F6": -0.93, "F7": -0.84, "F8": -0.88}, "work_function_eV": {"clean": 4.63, "with_it": 4.57}, "largest_move_of_a_slab_atom_Å": 0.18, "wavenumbers_cm-1": "154i 30 48 58 84 105 120 196 227 266 342 397 426 675 755 776 826 865 1244 1389 1397 2942 3021 3032", "structure_Å": "C1 0.00 0.00 2.77; H2 -0.51 0.36 1.87; H3 0.41 0.87 3.31; H4 -0.74 -0.51 3.42; Si5 1.36 -1.18 2.38; F6 0.41 -2.62 1.80; F7 1.77 -2.05 3.67; F8 2.78 -0.38 2.25; Si(s) 0.52 -2.67 -0.06"}}, "notes": ["SiF3CH3* is taken as it lands from the gas, with no full bond from its Si to the slab. A form with one may be much lower, and may be the one in which it lands on another face.", "In RPBE the reactant lies above the free molecule at this structure, so that method's rates here mean little."], "run_times": ["a search for a fragment's poses with the learned potential PET-MAD (92 atoms): 1,030 s on 16 vCPUs (AMD EPYC).", "a search for a step's saddles with the learned potential PET-MAD (92 atoms): 1,534 s on 16 vCPUs (AMD EPYC).", "rev-vdW-DF2 search for a saddle and its ends in our DFT code, with the learned potential PET-MAD choosing the steps, 2 runs (92 atoms): 561 to 1,542 s each on 16 vCPUs (AMD EPYC).", "rev-vdW-DF2 relaxation of a slab in our DFT code (84 atoms): 26 s on 16 vCPUs (AMD EPYC).", "rev-vdW-DF2 single point on a slab in our DFT code, with a search for lower electronic states, 3 runs (84 to 92 atoms): 15 to 406 s each on 16 vCPUs (AMD EPYC).", "r²SCAN+rVV10 single point on a slab in our DFT code, with a search for lower electronic states, 2 runs (84 to 92 atoms): 90 to 181 s each on 16 vCPUs (AMD EPYC).", "optB88-vdW single point on a slab in our DFT code, with a search for lower electronic states, 2 runs (84 to 92 atoms): 30 to 84 s each on 16 vCPUs (AMD EPYC).", "RPBE single point on a slab in our DFT code, with a search for lower electronic states, 2 runs (84 to 92 atoms): 39 to 51 s each on 16 vCPUs (AMD EPYC, Intel Xeon).", "searches for saddles and their ends with a learned potential, and not DFT (92 atoms): 23 s on one shared H100.", "rev-vdW-DF2 force constants of an adsorbate by finite differences in our DFT code, 2 runs (92 atoms): 480 to 560 s each on 16 vCPUs (AMD EPYC)."]}